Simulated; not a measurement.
{"formula": "Zr9Mo4Co", "space_group": "P6_3/mmc", "property": "phonon spectrum", "method": {"name": "harmonic phonons by finite displacements in r²SCAN", "program": "The DFT code for the forces and phonopy 4.13 for the interpolation, with our own scripts for the force constants and sums", "known_error": "In our tests on crystals that r²SCAN makes metals without moments, the entropy at 298 K was typically 2% from the measured one and at worst 13% too low (13 crystals), the highest optical frequency at Γ, without any longitudinal shift, typically 4% and at worst 14% (14), and the zone's boundary wasn't tested."}, "notes": ["The force constants are from frozen waves at 4 distinct wavevectors, on a superlattice that is at least 16 Å across.", "The electrons are smeared by 0.15 eV, which weakens any anomaly that comes from the Fermi surface.", "The sums over the modes are given whether or not the crystal survives to each temperature, and leave out anharmonicity, thermal expansion and the electrons' part.", "The k-points can move a metal's low modes far: in our tests a denser mesh raised one by half in one metal, and made a large imaginary one real in another.", "An instability that the Fermi surface causes between the calculated wavevectors could be missed, as could a weak one to a uniform strain.", "The Debye temperature is that of a Debye spectrum with the same mean frequency, and can lie far from the usual one, which rests on the sound waves.", "The dispersion's lines are in the reciprocal axes of the conventional cell, and run from Γ up to the wave that doubles the primitive cell. A point with * is interpolated, which is least sure for the lowest branches, and can make a real mode imaginary.", "The remaining notes are on the crystal's structure and ground state.", "r²SCAN puts the magnetic metals Cr, Fe and Co too low in energy beside many of their compounds, so one that has been made can seem unstable, most of all where that element is among its competing phases."], "values": {"has_imaginary_modes": false, "highest_frequency_cm-1": 245, "optical_frequencies_at_gamma_cm-1": [79, 79, 82, 90, 90, 94, 94, 95, 102, 102, 104, 104, 105, 107, 107, 108, 108, 110, 111, 114, 114, 121, 125, 125, 126, 135, 135, 136, 136, 139, 142, 142, 144, 149, 151, 154, 158, 158, 160, 160, 163, 164, 164, 167, 169, 170, 170, 170, 170, 171, 171, 173, 173, 176, 179, 179, 184, 184, 190, 190, 190, 192, 193, 193, 195, 196, 196, 196, 196, 198, 202, 202, 208, 210, 213, 213, 213, 219, 219, 220, 245], "frequencies_at_zone_boundary_cm-1": {"A": [44, 44, 44, 44, 88, 88, 88, 88, 94, 94, 97, 97, 97, 97, 102, 102, 105, 105, 115, 115, 115, 115, 122, 122, 122, 122, 123, 123, 125, 125, 140, 140, 141, 141, 141, 141, 153, 153, 153, 153, 158, 158, 158, 158, 160, 160, 161, 161, 164, 164, 164, 164, 175, 175, 175, 175, 176, 176, 186, 186, 186, 186, 187, 187, 191, 191, 192, 192, 192, 192, 198, 198, 198, 198, 206, 206, 211, 211, 217, 217, 217, 217, 234, 234], "M": [47, 48, 52, 56, 67, 78, 79, 82, 82, 91, 99, 103, 105, 105, 105, 110, 110, 113, 116, 116, 118, 118, 121, 125, 125, 128, 130, 131, 133, 133, 137, 137, 139, 142, 147, 147, 147, 151, 153, 154, 156, 156, 158, 159, 159, 160, 162, 166, 166, 167, 168, 169, 170, 171, 172, 172, 175, 180, 180, 185, 186, 187, 187, 190, 192, 195, 196, 196, 196, 198, 200, 201, 203, 203, 205, 208, 210, 214, 214, 220, 221, 222, 223, 240], "L": [57, 57, 64, 64, 71, 71, 76, 76, 87, 87, 95, 95, 102, 102, 108, 108, 116, 116, 121, 121, 122, 122, 126, 126, 128, 128, 133, 133, 136, 136, 137, 137, 139, 139, 145, 145, 148, 148, 151, 151, 152, 152, 152, 152, 160, 160, 160, 160, 163, 163, 168, 168, 170, 170, 174, 174, 177, 177, 178, 178, 183, 183, 184, 184, 188, 188, 195, 195, 197, 197, 200, 200, 202, 202, 203, 203, 215, 215, 218, 218, 225, 225, 230, 230]}, "dispersion_cm-1": {"(ζ, 0, 0)": {"ζ = 0": [0, 0, 0, 79, 79, 82, 90, 90, 94, 94, 95, 102, 102, 104, 104, 105, 107, 107, 108, 108, 110, 111, 114, 114, 121, 125, 125, 126, 135, 135, 136, 136, 139, 142, 142, 144, 149, 151, 154, 158, 158, 160, 160, 163, 164, 164, 167, 169, 170, 170, 170, 170, 171, 171, 173, 173, 176, 179, 179, 184, 184, 190, 190, 190, 192, 193, 193, 195, 196, 196, 196, 196, 198, 202, 202, 208, 210, 213, 213, 213, 219, 219, 220, 245], "ζ = 1/4*": [23, 27, 53, 70, 74, 78, 78, 84, 84, 90, 97, 99, 100, 102, 106, 106, 109, 110, 115, 115, 115, 117, 119, 120, 127, 127, 129, 132, 132, 135, 137, 137, 139, 140, 141, 147, 148, 152, 153, 155, 157, 159, 160, 161, 162, 163, 164, 166, 167, 168, 169, 170, 170, 171, 173, 173, 175, 178, 178, 183, 185, 187, 188, 190, 194, 194, 196, 196, 196, 196, 198, 199, 201, 202, 203, 206, 207, 213, 214, 218, 220, 221, 222, 243], "ζ = 1/2": [47, 48, 52, 56, 67, 78, 79, 82, 82, 91, 99, 103, 105, 105, 105, 110, 110, 113, 116, 116, 118, 118, 121, 125, 125, 128, 130, 131, 133, 133, 137, 137, 139, 142, 147, 147, 147, 151, 153, 154, 156, 156, 158, 159, 159, 160, 162, 166, 166, 167, 168, 169, 170, 171, 172, 172, 175, 180, 180, 185, 186, 187, 187, 190, 192, 195, 196, 196, 196, 198, 200, 201, 203, 203, 205, 208, 210, 214, 214, 220, 221, 222, 223, 240]}, "(ζ, ζ, 0)": {"ζ = 0": [0, 0, 0, 79, 79, 82, 90, 90, 94, 94, 95, 102, 102, 104, 104, 105, 107, 107, 108, 108, 110, 111, 114, 114, 121, 125, 125, 126, 135, 135, 136, 136, 139, 142, 142, 144, 149, 151, 154, 158, 158, 160, 160, 163, 164, 164, 167, 169, 170, 170, 170, 170, 171, 171, 173, 173, 176, 179, 179, 184, 184, 190, 190, 190, 192, 193, 193, 195, 196, 196, 196, 196, 198, 202, 202, 208, 210, 213, 213, 213, 219, 219, 220, 245], "ζ = 1/3*": [55, 55, 56, 58, 62, 62, 71, 71, 89, 102, 106, 109, 109, 109, 110, 112, 112, 113, 113, 117, 117, 117, 120, 120, 127, 127, 127, 129, 132, 132, 135, 135, 141, 146, 146, 147, 147, 147, 148, 152, 152, 159, 159, 162, 163, 163, 164, 164, 165, 165, 166, 169, 170, 170, 173, 173, 177, 177, 177, 182, 187, 187, 188, 189, 189, 189, 196, 196, 198, 200, 200, 204, 205, 208, 208, 208, 210, 210, 219, 220, 220, 221, 221, 239], "ζ = 1/2": [47, 48, 52, 56, 67, 78, 79, 82, 82, 91, 99, 103, 105, 105, 105, 110, 110, 113, 116, 116, 118, 118, 121, 125, 125, 128, 130, 131, 133, 133, 137, 137, 139, 142, 147, 147, 147, 151, 153, 154, 156, 156, 158, 159, 159, 160, 162, 166, 166, 167, 168, 169, 170, 171, 172, 172, 175, 180, 180, 185, 186, 187, 187, 190, 192, 195, 196, 196, 196, 198, 200, 201, 203, 203, 205, 208, 210, 214, 214, 220, 221, 222, 223, 240]}, "(0, 0, ζ)": {"ζ = 0": [0, 0, 0, 79, 79, 82, 90, 90, 94, 94, 95, 102, 102, 104, 104, 105, 107, 107, 108, 108, 110, 111, 114, 114, 121, 125, 125, 126, 135, 135, 136, 136, 139, 142, 142, 144, 149, 151, 154, 158, 158, 160, 160, 163, 164, 164, 167, 169, 170, 170, 170, 170, 171, 171, 173, 173, 176, 179, 179, 184, 184, 190, 190, 190, 192, 193, 193, 195, 196, 196, 196, 196, 198, 202, 202, 208, 210, 213, 213, 213, 219, 219, 220, 245], "ζ = 1/4*": [21, 21, 50, 69, 69, 82, 82, 91, 93, 93, 97, 98, 98, 102, 102, 104, 107, 110, 110, 115, 115, 115, 121, 121, 123, 124, 127, 127, 128, 128, 134, 134, 143, 143, 143, 146, 146, 147, 154, 159, 159, 160, 160, 162, 162, 164, 164, 164, 165, 166, 166, 167, 169, 171, 171, 180, 180, 180, 181, 181, 183, 189, 189, 189, 191, 192, 192, 193, 194, 194, 197, 197, 201, 201, 201, 208, 210, 212, 214, 214, 219, 219, 225, 242], "ζ = 1/2": [44, 44, 44, 44, 88, 88, 88, 88, 94, 94, 97, 97, 97, 97, 102, 102, 105, 105, 115, 115, 115, 115, 122, 122, 122, 122, 123, 123, 125, 125, 140, 140, 141, 141, 141, 141, 153, 153, 153, 153, 158, 158, 158, 158, 160, 160, 161, 161, 164, 164, 164, 164, 175, 175, 175, 175, 176, 176, 186, 186, 186, 186, 187, 187, 191, 191, 192, 192, 192, 192, 198, 198, 198, 198, 206, 206, 211, 211, 217, 217, 217, 217, 234, 234]}}, "density_of_states": {"bin_width_cm-1": 20, "percent_of_modes": [0, 1, 2, 5, 7, 10, 13, 15, 17, 15, 10, 4, 0]}, "mean_frequency_cm-1": 151, "mean_frequency_by_element_cm-1": {"Zr": 144, "Mo": 165, "Co": 159}, "debye_temperature_of_the_mean_frequency_K": 290, "widest_gap_cm-1": 0, "zero_point_energy_meV_per_atom": 28.1, "vibrational_free_energy_meV_per_atom": {"50 K": 28, "100 K": 24, "200 K": 4, "298 K": -27, "600 K": -165, "1000 K": -409}, "vibrational_entropy_J_per_K_mol_atoms": {"50 K": 3.1, "100 K": 11.6, "200 K": 25.6, "298 K": 34.8, "600 K": 51.8, "1000 K": 64.5}, "isochoric_heat_capacity_J_per_K_mol_atoms": {"50 K": 7.4, "100 K": 16.9, "200 K": 22.5, "298 K": 23.8, "600 K": 24.6, "1000 K": 24.8}, "isochoric_specific_heat_at_298_K_J_per_g_K": 0.263, "mean_on_site_force_constant_N_per_m": {"Zr": 123, "Mo": 165, "Co": 94}, "rms_displacement_along_one_axis_at_298_K_Å": {"Zr": 0.081, "Mo": 0.072, "Co": 0.087}, "rms_displacement_along_one_axis_at_0_K_Å": {"Zr": 0.038, "Mo": 0.035, "Co": 0.045}, "rms_displacement_by_axis_at_298_K_Å": {"Zr": {"c": 0.084, "perpendicular to c": 0.079}, "Mo": {"c": 0.073, "perpendicular to c": 0.071}, "Co": {"c": 0.079, "perpendicular to c": 0.09}}}, "structure": {"cell": {"a": 8.804, "c": 8.382}, "sites": [["Zr", "6h", 0.5425, 0.085, 0.25], ["Zr", "12k", 0.2012, 0.4024, 0.0589], ["Mo", "2a", 0, 0, 0], ["Mo", "6h", 0.8902, 0.7804, 0.25], ["Co", "2c", "1/3", "2/3", 0.25]], "relaxed_in": "r²SCAN", "starting_structure": "a calculated one from the Materials Project"}, "ground_state": {"method": "r²SCAN", "program": "dft", "energy_above_hull_meV_per_atom": 6, "magnetic_order": "none"}, "notes_on_the_results": {"notes": ["The zone's boundary is listed only where a wave doubles the cell. The softest mode there has 62% of its kinetic energy on Zr and 32% on Mo, and moves the atoms mostly perpendicular to c. Co moves furthest.", "The spectrum has no gap wider than 6 cm⁻¹."]}, "run_times": {"this_property": ["r²SCAN single point, 44 runs: from 33 s (28 atoms, 6×6×6 k-mesh) to 14 min (56 atoms, 108 k-points) on 16 vCPUs, summing to 4.6 h.", "phonopy, phonon spectrum and thermal properties from given force constants (28 atoms): 2 s on 4 vCPUs (AMD EPYC).", "phonopy, phonon density of states from given force constants (28 atoms): 2 s on 4 vCPUs (AMD EPYC).", "phonopy, phonon dispersion from given force constants (28 atoms): 3 s on 4 vCPUs (AMD EPYC).", "Together these used 73 vCPU-hours."]}}